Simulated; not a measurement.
{"formula": "CuTe", "space_group": "Pmmn", "property": "sound speeds, the Debye temperature, and rough estimates of the thermal conductivity", "method": {"name": "Christoffel's equation for sound, starting from the crystal as relaxed in SCAN", "program": "VASP 6.6.1", "run_in": "SCAN", "by_quantity": ["Debye temperature, longitudinal speed of sound, transverse speed of sound: SCAN, from the elastic constants"], "in_general": "The elastic constants, from strained cells in the ground state's own method, give the speeds and the Debye temperature. Cahill's model gives the conductivity of a glass, and Slack's formula a rough one for the crystal, with no scattering calculated and the anharmonicity guessed from Poisson's ratio. In our test on 51 measured crystals, with r²SCAN's elastic constants, Slack's was typically off by a factor of 2.6, either way. The ground state's own program gives the stresses. Our own scripts fit the elastic constants to them, and apply the published formulas.", "caveats": ["SCAN has no long-range dispersion forces, so any speed that rests on contacts between neutral layers, chains or molecules is unsure."]}, "notes": ["SCAN has no long-range dispersion forces, so any speed that rests on contacts between neutral layers, chains or molecules is unsure."], "structure": {"origin_choice": 2, "cell": {"a": 3.214, "b": 3.942, "c": 7.321}, "sites": [["Cu", "2a", 0.25, 0.25, 0.0331], ["Te", "2b", 0.25, 0.75, 0.2589]], "relaxed_in": "SCAN", "starting_structure": "a measured one from the Crystallography Open Database"}, "values": {"longitudinal_sound_speed_of_a_polycrystal_in_km/s": 2.38, "shear_sound_speed_of_a_polycrystal_in_km/s": 1.37, "Debye_mean_of_the_sound_speeds_in_km/s": 1.42, "highest_sound_speed_in_any_direction_in_km/s": 3.61, "lowest_sound_speed_in_any_direction_in_km/s": 0.95, "acoustic_impedance_of_a_polycrystal_in_MRayl": 16.3, "Debye_temperature_from_the_elastic_constants_in_K": 148, "least_lattice_thermal_conductivity_at_300_K_by_Cahill's_model_in_W/(m_K)": 0.34, "lattice_thermal_conductivity_at_300_K_by_Slack's_formula_in_W/(m_K)": null}, "notes_on_the_results": {"notes": ["Sound, from the elastic constants by VASP's SCAN: in a polycrystal 2.38 km/s lengthwise and 1.37 in shear, from a bulk modulus of 21.6 GPa, a shear modulus of 12.9 GPa and a density of 6.84 g/cm³. Its acoustic impedance is 16.3 MRayl.", "The three waves' speeds in km/s are 2.70, 1.85 and 0.95 along a; 3.61, 1.85 and 1.15 along b; 1.65, 1.15 and 0.95 along c. Over all directions they range from 0.95 to 3.61.", "Debye temperature: 148 K, from a mean speed of 1.42 km/s, which is over the single crystal's directions and weights the slowest waves most.", "Cahill's model gives 0.34 W/(m K) at 300 K for the conductivity that its lattice would have as a glass, which is roughly the least that it could have.", "In SCAN it is a metal, whose electrons carry and scatter heat, so Slack's estimate is left out."]}, "run_times": {"this_calculation": ["The learned potential PET-OMat, finite-difference Hessian to precondition DFT's relaxation, 6 runs (4 atoms): 9 to 10 s each on 4 vCPUs (Intel Xeon), summing to 59 s.", "VASP, SCAN relaxation in a fixed cell for the elastic constants, 6 runs (4 atoms, 4,370 k-points): from 18 min (5 steps) to 26 min (4 steps) on 32 vCPUs, summing to 2.1 h.", "Together these used 67 vCPU-hours."]}}